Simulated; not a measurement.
{"formula": "Bi2S3", "space_group": "Pnma", "property": "point defect", "of": {"defect": "interstitial S"}, "method": {"name": "r²SCAN+rVV10 supercell at one k-point, searched from several starting structures in PBEsol, corrected for its size, and set against HSE06's band edges", "program": "VASP 6.6.1, with our DFT code for the band edges and the permittivity, and pydefect 0.10.1 for the correction", "known_error": "This sort of defect wasn't checked systematically, but donors' levels deeper than 0.1 eV were 0.4 eV from measured ones on average, and anion vacancies' 0.6 eV; formation energies were 0.5 eV off for Schottky and Frenkel pairs, nearly all in halides, and a like calculation of neutral oxygen vacancies was 0.8 eV off."}, "notes": ["Charges from +4 to −2 were calculated, in a supercell of 60 atoms whose images lie 11.1 Å apart. There, at one mean-value k-point, away from Γ, VASP relaxed 27 defect structures with PBEsol, and then, with r²SCAN+rVV10, the best at each charge that the defect held. A relaxation stops, often at its first step in the second functional, once it is predicted to gain under 4 meV more in the first or 8 meV in the second, and that gain is counted. One that runs out of steps may have up to 50 meV left. The size correction (after Kumagai and Oba) uses a static permittivity of 19 to 95 by axis.", "Each charge's spin was chosen in PBEsol, at a k-point that splits degenerate levels, so a higher one may be the true one. Only its likeliest places were calculated, so a lower one may have been missed. Only the nearest neighbours are listed, so longer bonds may be left out.", "The remaining notes are on the crystal's structure and ground state.", "Without spin–orbit coupling, the gap in r²SCAN+rVV10 of a compound of Pb, Bi or Po can be far wider than the real one, as it is in PbTe and Bi₂Te₃.", "With spin–orbit coupling a gap in r²SCAN+rVV10 is usually too narrow, so it needn't be nearer the real one than the gap without."], "caution": "Some of these results are doubtful; see the notes after them.", "structure": {"cell": {"a": 11.361, "b": 3.987, "c": 11.076}, "sites": [["Bi", "4c", 0.0133, 0.25, 0.1743], ["Bi", "4c", 0.3393, 0.25, 0.9672], ["S", "4c", 0.0491, 0.25, 0.6286], ["S", "4c", 0.2141, 0.25, 0.3067], ["S", "4c", 0.3784, 0.25, 0.5572]], "relaxed_in": "r²SCAN+rVV10", "starting_structure": "a measured one from the Crystallography Open Database"}, "values": {"host_band_gap_eV": 1.99, "stable_charges": [4, 2, 0, -2], "transition_levels": [{"charges": "+4/+2", "above_valence_band_eV": 0.64, "below_conduction_band_eV": 1.35}, {"charges": "+2/0", "above_valence_band_eV": 0.85, "below_conduction_band_eV": 1.13}, {"charges": "0/-2", "above_valence_band_eV": 1.71, "below_conduction_band_eV": 0.28}], "formation_energy_with_fermi_level_at_valence_band_top_eV": {"+4": -1.98, "+3": -0.99, "+2": -0.71, "+1": 0.35, "0": 0.99, "-1": 3.33, "-2": 4.41}, "formation_energy_with_fermi_level_in_mid_gap_eV": 0.99, "growth_for_these_energies": {"favours_the_defect": "most", "chemical_potentials_from_elements_at_0_K_eV": {"S": 0.0}, "in_equilibrium_with": ["elemental S"]}, "opposite_growth": {"chemical_potentials_from_elements_at_0_K_eV": {"S": -0.76}, "in_equilibrium_with": ["elemental Bi"], "adds_to_formation_energy_eV": 0.76}, "capture_of_a_carrier": {"charge_before": 4, "captures": "electron", "zero_phonon_line_eV": 1.0, "relaxation_energy_eV": 0.92, "mean_phonon_energy_meV": 16, "huang_rhys_factor": 57.4, "classical_barrier_to_nonradiative_capture_eV": 0.0, "emission_peak_if_radiative_eV": null, "emission_width_at_300_K_eV": null}}, "ground_state": {"method": "r²SCAN+rVV10", "program": "our DFT code", "energy_above_hull_meV_per_atom": 0, "magnetic_order": "none"}, "notes_on_the_results": {"notes": ["Aligned by the mean electrostatic potential, HSE06's valence-band top lies 0.29 eV below r²SCAN+rVV10's, and its conduction-band bottom 0.09 eV above r²SCAN+rVV10's, whose gap is 1.60 eV with the supercell's settings. These values leave out spin–orbit coupling, which narrows the ground state's gap by 0.47 eV. Unless it is said below, a deep level stays put while those edges move, so its depth changes by that edge's shift.", "The level (+4/+2) takes more than one electron at once (negative U), and there the charge +3 lies 0.35 eV higher. The level (+2/0) takes more than one electron at once (negative U), and there the charge +1 lies 0.20 eV higher. The level (0/−2) takes more than one electron at once (negative U), and there the charge −1 lies 0.63 eV higher.", "At a charge of −2, it has 3 Bi at 2.64 Å and 3 S at 2.75 to 2.89 Å. At a charge of 0, it has 1 S at 2.05 Å. At a charge of +2, it has 2 S at 2.08 Å, and one Bi atom has moved 1.0 Å away from it. At a charge of +4, it has 3 S at 2.06 Å.", "At a charge of +4 the defect can capture an electron from the conduction-band bottom, which frees 1.00 eV. The atoms then move, by 8.2 amu^½ Å in mass-weighted distance, and give 0.92 eV to phonons, so the emission peaks at 0.08 eV. Of that relaxation, 0.10 eV is the correction for the cell's size, mostly for the ions' polarisation beyond it. The motion and its forces are only those within the cell. By the forces that set off that motion, the phonons' mean energy is 16 meV, and so the Huang–Rhys factor is 57. That makes the band 0.29 eV wide at half its height in the cold, and 0.52 eV at 300 K. The two states' parabolas cross 0.00 eV up, which is the classical barrier to capture without light. Any error in HSE06's gap passes into these energies. This capture is at the level (+4/+3), 0.99 eV above the valence-band top and 1.00 eV below the conduction-band bottom. That isn't among the levels above, since the state at a charge of +3 misses being stable by 0.35 eV where it comes nearest. In that state, with one unpaired electron and 41% of the atoms' spin on two S, it has 2 S at 2.01 to 2.04 Å. Stiff modes rule the phonons' mean energy, so the Huang–Rhys factor is a lower bound. By these energies so much of what the capture frees goes to phonons that it would hardly give light, so its peak and width are only for information. In our tests in GaN, this method's emission peaks were 0.15 to 0.9 eV too low.", "That near the conduction-band bottom, and at so high a charge, (0/−2) may not lie in the gap at all, given the error of the correction for the cell's size. Not every starting structure settled in the search for a distortion that traps a hole at a charge of −2, so a lower state at a charge of −1 may have been missed.", "With the Fermi level less than 0.49 eV above the valence-band top its energy is below zero, so it would form until it had pushed the Fermi level back.", "The remaining notes are on the crystal's structure and ground state.", "Only estimates put some other structures of this formula higher, so one may still be lower. They rest partly on a stored DFT result in ABINIT's r²SCAN, shifted by a fit to the scale of our DFT code's r²SCAN+rVV10, and partly on a structure that a learned potential relaxed, and DFT didn't."]}, "run_times": {"this_property": ["Our DFT code, r²SCAN single point, 2 runs (20 atoms): 8 s (20 k-points) and 15 s (90 k-points) on 4 vCPUs (AMD EPYC).", "Our DFT code, r²SCAN single point with band energies, 3 runs (20 atoms, 20 k-points): from 5 s (bands at 22 k-points) to 7 s (bands at 44 k-points) on 16 vCPUs (AMD EPYC), summing to 19 s.", "Our DFT code, r²SCAN single point with band energies, 3 runs (20 atoms): from 9 s (20 k-points, bands at 10 k-points) to 18 s (48 k-points, bands at 4 k-points) on 4 vCPUs (AMD EPYC), summing to 36 s.", "Our DFT code, HSE06 single point with band energies (20 atoms, 24 k-points, bands at 5 k-points): 73 s on 32 vCPUs (AMD EPYC).", "Our DFT code, r²SCAN DFPT Γ-point phonons, permittivity and Born charges with their ground state (20 atoms, 32 k-points, 108-point k-mesh for the density and further k-points of its own for the field's response): 1.8 min on 16 vCPUs (AMD EPYC).", "pydefect, finite-size charge corrections, 29 runs: 2 to 3 s each on 4 vCPUs, summing to 61 s.", "Its runs, timed or not, include those on the perfect crystal, and any on an element, but not those behind its hull of competing phases."]}}